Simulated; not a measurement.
{"formula": "CsCe2CuS4", "space_group": "Cmcm", "property": "a calculation that gave no result", "of": {"calculation": "an absorption spectrum", "settings": {"gap": "HSE06", "wavelength": 589, "thickness": 500}}, "method": {"name": "an absorption spectrum, for the crystal as relaxed in r²SCAN+rVV10", "program": "dft"}, "notes": ["The remaining notes are on the crystal's structure and ground state.", "r²SCAN leaves the 4f electron of trivalent Ce at the Fermi level, which can make an insulator a metal. A partly filled 4f shell has several states in r²SCAN, and a calculation can end in one that is up to 0.1 eV per atom above the lowest.", "Beside the open 4f shell of trivalent Ce, Eu or Yb, the gap in r²SCAN+rVV10 usually opens at the 4f levels, and was 4 to 8 times too narrow in our tests on five oxides.", "r²SCAN+rVV10 can choose the wrong magnetic order, or give one to a crystal that really has none."], "caution": "The crystal's structure or ground state is in some doubt; see the notes after the results.", "structure": {"cell": {"a": 4.126, "b": 14.438, "c": 14.072}, "sites": [["Cs", "4c", 0, 0.1024, 0.25], ["Ce", "8f", 0, 0.3656, 0.059], ["Cu", "4c", 0, 0.8308, 0.25], ["S", "4a", 0, 0, 0], ["S", "4c", 0, 0.4144, 0.25], ["S", "8f", 0, 0.2574, 0.6112]], "relaxed_in": "r²SCAN+rVV10", "starting_structure": "a calculated one, made by putting other elements into a structure from the Materials Project or the Crystallography Open Database and relaxing it with the learned potential PET-OMat"}, "ground_state": {"method": "r²SCAN+rVV10", "program": "dft", "energy_above_hull_meV_per_atom": 0, "magnetic_order": "ferrimagnetic", "kind_of_order_is_decided_in_this_method": false}, "notes_on_the_results": {"notes": ["The electrons settled in another state when the spectrum was calculated.", "The remaining notes are on the crystal's structure and ground state.", "The magnetic order is undecided, since the lowest states are too close to rank with confidence.", "The gap depends on the order: in r²SCAN+rVV10 and on the same k-points, another state, with opposed spins and no net moment, has a gap that is 0.10 eV wider."]}, "run_times": {"this_calculation": ["r²SCAN+rVV10 single point with independent-particle optics, stopped by an error, 2 runs (16 atoms, 96 k-points, 124 empty bands, spin-polarised): 4.1 to 15 min each on 16 vCPUs.", "r²SCAN+rVV10 single point with independent-particle optics (16 atoms, 96 k-points, 124 empty bands, k·p interpolation between the k-points, spin-polarised): 27 min on 16 vCPUs (AMD EPYC).", "Together these used 12 vCPU-hours."]}}